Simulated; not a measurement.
{"formula": "Be3Mn4Si3O12S", "space_group": "P-43n", "property": "the elastic constants, and the bulk, shear and Young's moduli", "method": {"name": "small strains, starting from the crystal as relaxed in revPBE+D3", "program": "our DFT code", "run_in": "revPBE+D3", "as_run": ["Our DFT code strained the relaxed crystal, in revPBE+D3."], "in_general": "The cell is strained slightly along each independent direction, its atoms are relaxed, and the elastic constants are read from the stresses, in the ground state's own method and magnetic order. The moduli are Hill's means for a dense polycrystal at 0 K. They say how a perfect crystal gives at first, and nothing of when it yields or breaks. Our DFT code, VASP or ABINIT gives the forces and stresses, and our own scripts fit the constants to them. Outside our DFT code they also relax the atoms, and they correct VASP's stress for its cutoff."}, "notes": ["Our DFT code strained the relaxed crystal, in revPBE+D3."], "caution": "Some of these results are doubtful; see the notes after them.", "values": {"bulk_modulus_in_GPa": 115, "shear_modulus_in_GPa": 40, "Young's_modulus_in_GPa": 108}, "structure": {"cell": {"a": 8.241}, "sites": [["Be", "6c", 0.25, 0.5, 0], ["Mn", "8e", 0.1655, 0.1655, 0.1655], ["Si", "6d", 0.25, 0, 0.5], ["O", "24i", 0.0882, 0.3601, 0.6393], ["S", "2a", 0, 0, 0]], "relaxed_in": "revPBE+D3", "starting_structure": "a calculated one from the Materials Project"}, "notes_on_the_results": {"notes": ["Elastic constants in GPa (atoms relaxed under strains of about 1%, averaged over magnetic domains): C₁₁ = 155, C₁₂ = 95.3, C₄₄ = 48.8.", "A polycrystal, by Hill's mean: bulk modulus 115 GPa, shear modulus 40.1 GPa, Young's modulus 108 GPa, Poisson's ratio 0.34."], "on_the_method": {"caveats": ["D3's coefficients change steeply with this crystal's size, which may have given it a false cell, energy, modulus or magnetic order."]}}, "run_times": {"this_calculation": ["Our DFT code, revPBE+D3 relaxation in a fixed cell for the elastic constants, 5 runs (46 atoms, 36 k-points, spin-polarised): from 69 s (3 steps) to 3.6 min (5 steps) on 16 vCPUs, summing to 12 min."]}}